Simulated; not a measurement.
{"formula": "ZrGeTe4", "space_group": "Cmc2_1", "property": "point defect", "of": {"defect": "Te vacancy", "site": ["Te", "4a", 0, 0.4815, 0.4698]}, "method": {"name": "DD-RSH-CAM supercell at one k-point, with the atoms held where r²SCAN+rVV10 left them after a search in PBEsol, and corrected for its size", "program": "VASP 6.6.1, with our DFT code for the band gap and the permittivities, and pydefect 0.10.1 for the correction", "known_error": "Seven anion vacancies' levels were 0.2 eV from measured ones on average."}, "caution": "Some of these results are doubtful; see the notes after them.", "structure": {"cell": {"a": 4.007, "b": 16.194, "c": 11.078}, "sites": [["Zr", "4a", 0, 0.1529, 0], ["Ge", "4a", 0, 0.2716, 0.1911], ["Te", "4a", 0, 0.1208, 0.7264], ["Te", "4a", 0, 0.2217, 0.4233], ["Te", "4a", 0, 0.3994, 0.6859], ["Te", "4a", 0, 0.4815, 0.4698]], "relaxed_in": "r²SCAN+rVV10", "starting_structure": "a measured one from the Crystallography Open Database"}, "values": {"host_band_gap_eV": 0.68, "stable_charges": [0], "further_charges_may_be_stable": true, "transition_levels": []}, "ground_state": {"method": "r²SCAN+rVV10", "program": "our DFT code", "energy_above_hull_meV_per_atom": 0, "magnetic_order": "none"}, "notes_on_the_results": {"notes": ["Charges from +4 to 0 were calculated, in a supercell of 48 atoms whose images lie 10.1 Å apart. There, at one mean-value k-point, away from Γ, VASP relaxed ten defect structures with PBEsol, and then, with r²SCAN+rVV10, the best at each charge that the defect held. A relaxation stops, often at its first step in the second functional, once it is predicted to gain under 4 meV more in the first or 8 meV in the second, and that gain is counted. One that runs out of steps may have up to 50 meV left. The size correction (after Kumagai and Oba) uses a static permittivity of 11 to 21 by axis. Of three sites it is on the one that is lowest at a charge of +2, by 0.83 and 0.96 eV in PBEsol. Its other charges were started only there, and on another site its levels may differ. Of the four sites that Te has, only three were calculated.", "VASP then ran DD-RSH-CAM on one of the defect's structures and on the perfect cell, with the atoms held. Those are the states that were stable in r²SCAN or might become so, and the hybrid hasn't tested any other charge. The valence-band top is the perfect cell's highest level, moved by r²SCAN's step from its k-point to the true top, and the gap of 0.7 eV is DD-RSH-CAM's by our DFT code. These values leave out spin–orbit coupling, which narrows the ground state's gap by 0.09 eV. DD-RSH-CAM's share of exact exchange falls from 100% at short range to 7% at long range, which is the inverse of the crystal's electronic permittivity, and is half way between at 0.4 Å. Where a band edge is made of d levels whose shell isn't full, DD-RSH-CAM's gap can be far too wide: by 1 to 3 eV in the monoxides from MnO to NiO (Liu et al., 2020, J. Phys.: Condens. Matter 32, 015502). In our tests it is 0.7 eV too wide in TiO₂, whose shell is empty, and in LiCoO₂, whose cobalt has no moment, it is 6.5 eV where HSE06 gives 4.2.", "The defect is neutral at every Fermi level, with no level found in the gap. No positive state was found to be stable in the gap. No negative state was found to be stable in the gap.", "Counting from the valence-band top, the study from r²SCAN+rVV10's energies, in HSE06's gap of 0.7 eV, has no level in the gap.", "At a charge of 0, its nearest Te (at first 2.74 Å away) moves about 0.5 Å inwards, and its 2 nearest Zr (at first 2.98 Å away) move about 0.1 Å outwards.", "No run was made at a negative charge, since the search stops where PBEsol shows no level of the defect's own for more electrons, so such a state isn't ruled out.", "The remaining notes are on the crystal's structure and ground state.", "In r²SCAN+rVV10, a gap as narrow as this crystal's is often half the real one, or less."]}, "run_times": {"this_property": ["Our DFT code, r²SCAN DFPT permittivity and Born charges with their ground state (12 atoms, 120 k-points, further k-points of its own for the field's response): 2.6 min on 16 vCPUs (AMD EPYC).", "Our DFT code, RPA@r²SCAN dielectric matrix at one q-point with its ground state (12 atoms, 3 k-points, 1,499 empty bands, 150 eV screening cutoff): 69 s on 16 vCPUs (AMD EPYC).", "Our DFT code, DD-RSH-CAM single point (12 atoms, 81 k-points): 89 s on 32 vCPUs (AMD EPYC).", "Our DFT code, DD-RSH-CAM's screened stand-in single point with band energies (12 atoms, 81 k-points, bands at 4 k-points): 4.3 min on 32 vCPUs (AMD EPYC).", "Our DFT code, r²SCAN single point, 2 runs (12 atoms): 9 s (24 k-points) and 18 s (120 k-points) on 4 vCPUs (AMD EPYC).", "Our DFT code, r²SCAN single point with band energies (12 atoms, 81 k-points, bands at 100 k-points): 24 s on 16 vCPUs (AMD EPYC).", "Our DFT code, r²SCAN single point with band energies (12 atoms, 81 k-points, bands at 18 k-points): 30 s on 4 vCPUs (AMD EPYC).", "Our DFT code, HSE06 single point with band energies (12 atoms, 81 k-points, bands at 4 k-points): 2.9 min on 32 vCPUs (AMD EPYC).", "Our DFT code, r²SCAN single point with band energies (12 atoms, 81 k-points, bands at 4 k-points): 23 s on 4 vCPUs (AMD EPYC).", "Our DFT code, r²SCAN DFPT Γ-point phonons, permittivity and Born charges with their ground state (12 atoms, 120 k-points, further k-points of its own for the field's response): 3.2 min on 16 vCPUs (AMD EPYC).", "pydefect, finite-size charge corrections, 8 runs: 2 to 3 s each on 4 vCPUs (AMD EPYC), summing to 17 s.", "Its runs, timed or not, include those on the perfect crystal, and the semilocal search for the defect's structures."]}}